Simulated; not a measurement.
{"formula": "Pd12CuIn3", "space_group": "P4/mmm", "property": "optical response and colour of a metal", "method": {"name": "r²SCAN", "program": "dft", "known_error": "In our tests on 21 metals, its reflectance near 633 nm missed the measured one by 4 percentage points in the median, but by 19 to 28 in copper, TiN and AuAl₂, and in an earlier test by 38 in VN."}, "notes": ["The spectrum is that of independent particles, without local fields or spin–orbit coupling. The free electrons' damping isn't calculated, but taken as 0.1 eV. The transitions between bands are smeared by 0.1 eV, and their lifetimes, which would smooth peaks and dips, are left out.", "A reflectance is a flat surface's at normal incidence, and the colour is that of its mirror reflection in daylight. They and ε are means over polarisations. The film is free-standing and has that mean ε, and the sunlight is AM1.5G. The sphere is far smaller than the wavelength, and a value for a range is a mean over photon energy.", "The lowest plasmon is taken as the first energy at which ε₁ rises through zero with an ε₂ under 2, or under 5 if that zero is sharp."], "structure": {"cell": {"a": 4.002, "c": 15.508}, "sites": [["Pd", "1a", 0, 0, 0], ["Pd", "1b", 0, 0, 0.5], ["Pd", "2g", 0, 0, 0.2424], ["Pd", "4i", 0, 0.5, 0.1163], ["Pd", "4i", 0, 0.5, 0.3712], ["Cu", "1c", 0.5, 0.5, 0], ["In", "1d", 0.5, 0.5, 0.5], ["In", "2h", 0.5, 0.5, 0.244]], "relaxed_in": "r²SCAN", "starting_structure": "a calculated one from the Alexandria database"}, "values": {"unscreened_plasma_energy_of_free_electrons_eV": 3.98, "least_unscreened_plasma_energy_over_polarisations_eV": 3.58, "polarisation_of_plasmon_and_onset": "across c", "lowest_plasmon_eV": null, "interband_onset_eV": null, "reflectance_percent": {"450 nm": 58, "550 nm": 61, "633 nm": 63, "650 nm": 63}, "permittivity_at_633_nm": {"ε1": -8.4, "ε2": 20}, "interband_ε2": {"0.5 eV": 151, "0.75 eV": 63, "1 eV": 31, "1.25 eV": 24, "1.5 eV": 26, "2 eV": 19, "3 eV": 9.8, "5 eV": 5.7}, "plasmonic_quality_−ε1/ε2_at_633_nm": 0.42, "colour_CIELAB": {"L*": 82, "a*": 0, "b*": 3, "C*": 3}, "sunlight_absorbed_by_an_opaque_piece_percent": 33, "daylight_through_a_10_nm_film_percent": 24, "width_of_hyperbolic_range_eV": 0.0, "absorption_of_a_small_sphere_in_water_um2_per_um3": {"400 to 700 nm": 19, "700 to 1350 nm": 4.8}, "mean_interband_ε2_from_800_to_2500_nm": 49}, "ground_state": {"method": "r²SCAN", "program": "dft", "energy_above_hull_meV_per_atom": 34, "magnetic_order": "none"}, "notes_on_the_results": {"notes": ["The free electrons' plasma energy is 3.98 eV (4.2 across c and 3.6 along c). The plasmon is given for light polarised across c, where the crystal conducts best. That polarisation's ε₁ first rises through zero at 6.95 eV, but with an ε₂ of 3.4 that is too damped to count as a plasmon. With such a loss a zero counts only if its width is under a fifth of its energy, and this one's width is more than that energy. That polarisation has no plasmon up to 24 eV.", "Up to 8 eV, the mean ε₂ of the transitions between bands has a local peak of 7.5 at 4.6 eV. For light polarised across c, the ε₂ of the transitions between bands is already over 1 at 0.3 eV, the lowest energy that is looked at, so no onset is given.", "The absorption of a small sphere of it in water has no strong, clear peak between 0.5 and 5 eV, but rises to 90 μm² per μm³ by 5 eV. The sphere's plasmon needs ε₁ near −3.5 and a small ε₂.", "From 6.95 eV to 7.06 eV, ε₁ is negative for one polarisation and positive for another. But to count as hyperbolic it has to be larger in size than ε₂ in both, and no such range is 0.05 eV wide. Within that stretch it comes nearest at 7.03 eV, where ε is 0.04 + 3.3i across c and −0.03 + 3.2i along c."]}, "run_times": {"this_property": ["r²SCAN single point with independent-particle optics (16 atoms, 256 k-points, 128-point k-mesh for the optics, 275 bands, k·p interpolation between the k-points): 5.7 min on 4 vCPUs (Intel Xeon)."]}}